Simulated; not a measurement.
{"formula": "AgPdS4", "space_group": "P2/c", "property": "optical response and colour of a metal", "method": {"name": "r²SCAN", "program": "dft", "known_error": "In our tests on 21 metals, its reflectance near 633 nm missed the measured one by 4 percentage points in the median, but by 19 to 28 in copper, TiN and AuAl₂, and in an earlier test by 38 in VN."}, "notes": ["The spectrum is that of independent particles, without local fields or spin–orbit coupling. The free electrons' damping isn't calculated, but taken as 0.1 eV. The transitions between bands are smeared by 0.1 eV, and their lifetimes, which would smooth peaks and dips, are left out.", "A reflectance is a flat surface's at normal incidence, and the colour is that of its mirror reflection in daylight. They and ε are means over polarisations. The film is free-standing and has that mean ε, and the sunlight is AM1.5G. The sphere is far smaller than the wavelength, and a value for a range is a mean over photon energy. The dip is the lowest clear local minimum from 390 to 750 nm, and its place is only rough.", "The lowest plasmon is taken as the first energy at which ε₁ rises through zero with an ε₂ under 2, or under 5 if that zero is sharp. The strongest peak of energy loss can lie far higher."], "structure": {"cell": {"a": 7.89, "b": 4.051, "c": 8.618, "beta": 119.47}, "sites": [["Ag", "2e", 0, 0.0692, 0.25], ["Pd", "2b", 0.5, 0.5, 0], ["S", "4g", 0.2255, 0.3962, 0.7228], ["S", "4g", 0.2961, 0.1564, 0.5523]], "relaxed_in": "r²SCAN", "starting_structure": "a calculated one from the Alexandria database"}, "values": {"unscreened_plasma_energy_of_free_electrons_eV": 2.41, "least_unscreened_plasma_energy_over_polarisations_eV": 1.71, "polarisation_of_plasmon_and_onset": "in the direction in which the crystal conducts best", "lowest_plasmon_eV": 1.04, "interband_onset_eV": null, "width_of_clear_window_above_plasmon_eV": 0.0, "reflectance_percent": {"450 nm": 26, "550 nm": 33, "633 nm": 33, "650 nm": 34}, "permittivity_at_633_nm": {"ε1": 4.4, "ε2": 8.9}, "dip_in_reflectance": {"wavelength_nm": 440, "reflectance_percent": 26}, "interband_ε2": {"0.5 eV": 18, "0.75 eV": 6.5, "1 eV": 3.4, "1.25 eV": 3.6, "1.5 eV": 7.0, "2 eV": 8.3, "3 eV": 6.0, "5 eV": 5.4}, "colour_CIELAB": {"L*": 63, "a*": -4, "b*": 7, "C*": 8}, "sunlight_absorbed_by_an_opaque_piece_percent": 65, "daylight_through_a_10_nm_film_percent": 45, "width_of_hyperbolic_range_eV": 0.0, "absorption_of_a_small_sphere_in_water_um2_per_um3": {"400 to 700 nm": 15, "700 to 1350 nm": 8.5}, "mean_interband_ε2_from_800_to_2500_nm": 6.2}, "ground_state": {"method": "r²SCAN", "program": "dft", "energy_above_hull_meV_per_atom": 82, "magnetic_order": "none"}, "notes_on_the_results": {"notes": ["The free electrons' plasma energy is 2.41 eV (3.0 at 10° from a, 2.4 at 40° from c and 1.7 along b). The plasmon is given for light polarised in the direction in which the crystal conducts best. With the transitions between bands, the lowest plasmon lies at 1.04 eV, where that polarisation's ε₁ rises through zero and ε₂, with the free electrons' part, is 3.7. With such a loss a zero counts only if its width is under a fifth of its energy, and this one's width is 0.20 eV, which depends on the assumed damping.", "Up to 8 eV, the mean ε₂ of the transitions between bands has local peaks of 11 at 1.8 eV, 7.5 at 3.3 eV and 5.7 at 7.0 eV. For light polarised in the direction in which the crystal conducts best, the ε₂ of the transitions between bands is already over 1 at 0.3 eV, the lowest energy that is looked at, so no onset is given. It is over 1 at the plasmon, so no clear window, in which it would stay under 1, opens there.", "At 633 nm, by axis, ε is 2.8 + 7.1i nearly perpendicular to the bc plane, 4.1 + 5.2i along b and 6.4 + 14i at 9° from c. Depending on the polarisation, the reflectance runs from 24 to 44%, a contrast of 19 points by the unrounded values.", "Between 0.5 and 5 eV, a small sphere of it in water absorbs with its most prominent peak at 1.00 eV, where its cross-section for each volume is 17 μm² per μm³ and ε is −3.7 + 3.5i for the polarisation that absorbs most. By 5 eV that cross-section has risen further, to 45. The sphere's plasmon needs ε₁ near −3.5 and a small ε₂.", "From 0.86 eV to 1.09 eV, ε₁ is negative for one polarisation and positive for another, and that is the widest of several such stretches. But to count as hyperbolic it has to be larger in size than ε₂ in both, and no such range is 0.05 eV wide. Within that stretch it comes nearest at 1.00 eV, where ε is −3.7 + 3.5i nearly perpendicular to the bc plane and 4.2 + 4.3i at 7° from c."]}, "run_times": {"this_property": ["r²SCAN single point with independent-particle optics (12 atoms, 270 k-points, 141 bands, k·p interpolation between the k-points): 54 s on 16 vCPUs (Intel Xeon)."]}}